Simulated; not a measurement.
{"formula": "Ag2TeSeS2", "space_group": "Cc", "property": "large polarons", "method": {"name": "r²SCAN+rVV10, by Fröhlich's model and Feynman's solution of it, from the band masses, the Born charges and the vibrations at Γ, with the response to a field in r²SCAN", "program": "dft", "known_error": "In our tests on six simple semiconductors and halides, the electrons' coupling lay within 20% of the value that follows from measurements in five (listed by Devreese, arXiv:cond-mat/0004497) and was half of it in CuCl (whose measured phonon we took from memory), and holes, edges of d or f bands and compounds of Pb, Bi or Po weren't tested."}, "notes": ["Spin–orbit coupling is left out. Where an edge is made of the levels of Te or Se, other than s levels, it can change that carrier's mass severalfold, and the other values change with the mass.", "Masses are in electron masses, at the polar phonons' energy from each band edge, and α is the Fröhlich coupling. The model leaves out short-range forces, which can trap a carrier whatever its α.", "Here k is in the reciprocal vectors of the cell that is given.", "The remaining notes are on the crystal's structure and ground state.", "r²SCAN+rVV10 puts Cu's and Ag's filled d levels too high, so such a compound's gap is typically 0.6 to 1.1 eV too narrow, and can close."], "caution": "Some of these results are doubtful; see the notes after them.", "structure": {"cell": {"a": 6.914, "b": 11.698, "c": 7.615, "beta": 113.77}, "sites": [["Ag", "4a", 0, 0.0663, 0], ["Ag", "4a", 0.0066, 0.2803, 0.4953], ["Te", "4a", 0.0223, 0.4003, 0.9991], ["Se", "4a", 0.2694, 0.116, 0.6681], ["S", "4a", 0.2272, 0.2358, 0.1386], ["S", "4a", 0.2601, 0.4576, 0.698]], "relaxed_in": "r²SCAN+rVV10", "starting_structure": "a calculated one from the Open Quantum Materials Database"}, "values": {"electron_frohlich_coupling": null, "electron_polaron_binding_meV": null, "electron_polaron_mass_m_e": null, "hole_frohlich_coupling": 1.25, "hole_polaron_binding_meV": 25, "hole_polaron_mass_m_e": 1.4, "mean_longitudinal_polar_phonon_meV": 19}, "ground_state": {"method": "r²SCAN+rVV10", "program": "dft", "energy_above_hull_meV_per_atom": 4, "magnetic_order": "none"}, "notes_on_the_results": {"notes": ["ε∞ is 9.76 and ε₀ is 14.8, and 1/ε∞ − 1/ε₀, as a mean over directions, is 0.0346. The longitudinal polar modes that screen most lie between 7 and 42 meV. One mean stands for them only roughly.", "Electrons, at Γ: the conductivity mass is 0.50, and α uses ⟨√m⟩² = 0.57. Summed over the polar modes, α is 0.74, and with a mean phonon of 20 meV the length √(ħ/2mω) is 18.5 Å. The polaron is bound by 14.5 meV, and its mass is 0.59. With the band's anisotropy, the coupling is taken to add to the polaron's mass as α = 0.87 would in a round band. By direction and band, the masses run from about 0.31 to 1.8 or more, so one mass stands for them only roughly. None of these numbers for the electrons counts as a value, since in r²SCAN+rVV10 another valley at the zone-boundary point k = (0, 1, 0), or a flat stretch of the band, lies within 0.05 eV of their edge, and the model leaves that out.", "Holes, at Γ: the conductivity mass is 0.98, and α uses ⟨√m⟩² = 1.7. Summed over the polar modes, α is 1.25, and with a mean phonon of 20 meV the length √(ħ/2mω) is 10.6 Å. The polaron is bound by 25.4 meV, and its mass is 1.4. With the band's anisotropy, the coupling is taken to add to the polaron's mass as α = 1.86 would in a round band. By direction and band, the masses run from about 0.54 to 20 or more, so one mass stands for them only roughly. Another valley at a point near k = (0.07, 0.87, −0.12), 0.08 eV further from the gap, is left out.", "With so narrow a calculated gap, ε∞ and a light band's mass can be far off, and the polarons' values with them."]}, "run_times": {"this_property": ["r²SCAN+rVV10 finite-difference Γ-point phonons with their ground state (12 atoms, 100 k-points): 6.9 min on 16 vCPUs (Intel Xeon).", "r²SCAN DFPT permittivity and Born charges with their ground state (12 atoms, 100 k-points, further k-points of its own for the field's response): 94 s on 16 vCPUs (AMD EPYC).", "r²SCAN+rVV10 single point with band energies (12 atoms, 32 k-points, bands at 105 k-points): 48 s on 16 vCPUs (Intel Xeon).", "r²SCAN+rVV10 single point with band energies, 6 runs (12 atoms, 32 k-points): from 19 s (bands at 1 k-point) to 28 s (bands at 15 k-points) on 4 vCPUs (Intel Xeon), summing to 2.3 min.", "Together these used 2.6 vCPU-hours."]}}